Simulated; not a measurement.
{"formula": "CaBiSbO6", "space_group": "P-31c", "property": "effective masses", "method": {"name": "r²SCAN without spin–orbit coupling or phonons, as the bare bands' conductivity masses, averaged over each edge's carriers at 300 K", "program": "The DFT code and BoltzTraP2 26.3.1", "known_error": "We have no test on bands as narrow as its holes', whose masses depend strongly on the functional, and whose real carriers often hop as small polarons, while in our tests the electrons' masses of 12 semiconductors were 8% off HSE06's."}, "notes": ["A carrier's mass is the harmonic mean over directions.", "The distance to the next band is the least at one k-point, among the states within 0.1 eV of the edge.", "Spin–orbit coupling on its heavy atoms can change the masses markedly.", "Coordinates of k are in the reciprocal axes of the conventional cell.", "The remaining notes are on the crystal's structure and ground state.", "The gap in r²SCAN is typically 20 to 30% too narrow, by our tests."], "structure": {"cell": {"a": 5.399, "c": 10.014}, "sites": [["Ca", "2b", 0, 0, 0], ["Bi", "2c", "1/3", "2/3", 0.25], ["Sb", "2d", "2/3", "1/3", 0.25], ["O", "12i", 0.0154, 0.3719, 0.6386]], "relaxed_in": "r²SCAN", "starting_structure": "a calculated one from the Alexandria database"}, "values": {"electron_mass_mₑ": 0.49, "electron_masses_by_direction_mₑ": {"in the ab plane": 0.43, "along c": 0.66}, "electron_density_of_states_mass_mₑ": 0.48, "effective_density_of_conduction_states_at_300_K_per_cm3": 8.2e+18, "conduction_bottom_at": "Γ", "distance_to_the_next_conduction_band_eV": 0.58, "hole_mass_mₑ": 5.0, "hole_masses_by_direction_mₑ": {"in the ab plane": 9.8, "along c": 2.5}, "hole_density_of_states_mass_mₑ": 8.1, "effective_density_of_valence_states_at_300_K_per_cm3": 5.7e+20, "valence_top_at": "near k = (0.66, −0.32, 0.49)", "distance_to_the_next_valence_band_eV": 0.0}, "ground_state": {"method": "r²SCAN", "program": "dft", "energy_above_hull_meV_per_atom": 40, "magnetic_order": "none"}, "run_times": {"this_property": ["r²SCAN single point with band energies, 2 runs (18 atoms, 48 k-points): 11 s (bands at 1 k-point) and 19 s (bands at 35 k-points) on 4 vCPUs (AMD EPYC).", "r²SCAN single point with band energies, 4 runs (18 atoms, 48 k-points): from 16 s (bands at 320 k-points) to 25 s (bands at 257 k-points) on 16 vCPUs (AMD EPYC), summing to 85 s.", "BoltzTraP2, band interpolation and Boltzmann transport (18 atoms, 9 bands, 463 irreducible k-points): 9 s on 4 vCPUs (AMD EPYC).", "Together these used 25 vCPU-minutes."]}}